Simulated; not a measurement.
{"material": "amorphous Ge₆₁Pb₃₉ oxide", "family": "optical oxide films and glasses", "design": {"base": "Ge", "second": "Pb", "second_percent": 39, "third": null, "third_percent": 0, "fourth": null, "fourth_percent": 0}, "nominal_atomic_percent": {"Ge": 23.37, "O": 61.69, "Pb": 14.94}, "method": "One cell of this glass, which learned potentials quenched from the melt and DFT then relaxed. One cell's values scatter about the glass's. Springs kept the hot anions from pairing. So fast a quench leaves more disorder than a real glass has, and the composition may really crystallise or unmix. VASP then calculated the cells in r²SCAN+rVV10 at one k-point, without spin. A cell counts as relaxed if no force is over 0.15 eV/Å. A learned potential proposes how the ions follow a strain or a field, and directions in which it slides are pinned. That can leave one cell's modulus a fifth too high. The moduli are Voigt's averages, an upper bound. Neighbours are counted within 1.32 times the cation's usual distance to its three nearest anions, and their means are over the cations. The mean bond length averages each kind of bond's median. The formation energy is from the elements' crystals and molecules, whose runs had their own cutoff and k-meshes, with no correction. The electrons' responses are plain r²SCAN's. The spectrum is of independent electrons on a finer mesh, with the empty bands raised by HSE06's shift. Tauc's line is fitted where α is 30,000 to 200,000 per cm, and no gap is given where it ends well below the cells' lowest transitions. The index is at 633 nm, from ε∞ in a finite field, with that spectrum's dispersion.", "check_against_measurements": {"summary": "Against measurements on dense films and bulk glasses of oxides and oxynitrides, this method's mean error, and its root-mean-square error in a change, were: density 1% low and 5% (45 cases); Young's modulus 18% low and 21% (29 cases); index 1% high and 3% (34 cases); dielectric constant κ 3% low and 37% (76 cases); Tauc gap 13% low and 23% (31 cases, and 1 with no value). Over amorphous materials of all sorts, they were 1% high and 2% for 50 bond lengths, and 1% high and 13% for 53 coordination numbers. No formation energy or thermal conductivity was compared.", "properties": {"density": {"bar": "met", "least_change_taken_as_resolved": "12%"}, "Young's modulus": {"bar": "missed, with an error in a change of 21% (23% among films), against a bar of 11% and 64% for predicting no change", "least_change_taken_as_resolved": "26%"}, "refractive index": {"bar": "missed, with an error in a change of 4.1% among films, against a bar of 3.5% and 19% for predicting no change", "least_change_taken_as_resolved": "7%"}, "dielectric constant κ": {"bar": "missed, with an error in a change of 37% (45% among films), against a bar of 15% and 90% for predicting no change", "least_change_taken_as_resolved": "57%"}, "Tauc gap": {"bar": "missed, with an error in a change of 23%, against a bar of 9% and 39% for predicting no change", "least_change_taken_as_resolved": "26%"}, "mean bond length": {"bar": "missed, with an error in a change of 2.7% among films, against a bar of 2% and 22% for predicting no change", "least_change_taken_as_resolved": "4%"}, "mean coordination number": {"bar": "missed, with an error in a change of 13% (15% among films), against a bar of 10% and 69% for predicting no change", "least_change_taken_as_resolved": "17%"}}}, "atoms_in_the_cell": {"Ge": 23, "O": 61, "Pb": 15}, "density_g_per_cm3": 5.772, "youngs_modulus_gpa": 37.501, "mean_coordination": 4.342, "mean_bond_length_angstrom": 2.053, "formation_energy_ev_per_atom": -1.636, "static_dielectric_constant": 10.696, "refractive_index": 1.941, "tauc_gap_ev": 3.85, "bulk_modulus_gpa": 28.291, "shear_modulus_gpa": 14.659, "electronic_dielectric_constant": 3.611, "hse06_gap_between_levels_at_gamma_ev": 4.201, "failures": [], "structure_from_the_learned_potential": {"cubic_cell_side_angstrom": 11.908, "positions_angstrom": {"Ge": [[6.659, 0.701, 2.322], [2.052, 7.327, 5.448], [0.762, 3.144, 7.929], [10.779, 1.292, 4.118], [2.714, 11.604, 5.838], [3.453, 9.339, 3.657], [8.848, 3.006, 9.814], [7.544, 9.552, 8.707], [8.984, 7.824, 10.826], [3.823, 11.342, 1.391], [11.545, 0.574, 7.01], [1.412, 3.128, 2.975], [2.028, 3.287, 0.081], [2.509, 10.44, 10.589], [3.973, 1.596, 3.681], [9.438, 7.863, 4.363], [9.611, 5.694, 8.466], [6.707, 4.391, 8.244], [1.527, 7.821, 11.79], [1.593, 5.53, 9.994], [11.488, 5.139, 5.741], [2.75, 1.267, 9.387], [7.747, 5.164, 0.537]], "O": [[7.554, 2.866, 8.615], [9.947, 6.99, 9.577], [7.907, 5.708, 8.022], [3.037, 7.018, 0.296], [5.109, 9.222, 4.119], [8.615, 6.47, 5.034], [10.894, 11.046, 7.689], [8.26, 8.724, 7.341], [3.425, 6.412, 5.953], [10.585, 4.669, 4.354], [9.442, 1.572, 10.473], [10.624, 5.964, 7.07], [8.572, 6.66, 0.172], [3.164, 0.657, 2.441], [7.412, 1.717, 1.167], [3.65, 11.037, 7.182], [5.669, 1.791, 3.337], [1.304, 9.582, 11.557], [8.536, 4.516, 1.953], [3.275, 11.593, 11.687], [3.806, 1.001, 5.308], [8.164, 3.875, 11.246], [9.873, 9.108, 11.539], [3.388, 9.735, 1.924], [0.556, 3.775, 6.296], [5.561, 11.516, 1.395], [0.702, 4.663, 8.77], [0.458, 2.052, 3.924], [9.468, 2.204, 3.415], [1.123, 2.496, 1.345], [4.47, 1.214, 9.392], [5.902, 10.032, 8.319], [5.73, 4.666, 9.648], [7.988, 8.916, 4.297], [3.232, 5.588, 9.439], [7.49, 11.373, 3.194], [3.448, 9.178, 9.917], [1.343, 4.863, 2.78], [0.393, 7.58, 1.176], [1.146, 0.327, 6.184], [11.594, 1.812, 8.291], [2.502, 7.866, 3.795], [10.456, 8.923, 5.312], [8.298, 11.039, 9.154], [1.87, 11.63, 9.442], [7.487, 8.379, 10.075], [3.595, 3.825, 0.601], [2.498, 10.56, 4.465], [3.09, 3.102, 3.598], [6.017, 5.239, 0.507], [10.123, 7.642, 2.778], [0.547, 6.47, 5.172], [10.01, 4.127, 9.128], [10.607, 11.53, 3.725], [1.139, 4.729, 11.507], [1.697, 8.618, 6.568], [10.465, 1.368, 5.873], [2.308, 2.276, 7.981], [1.992, 2.241, 10.621], [5.858, 4.445, 6.755], [0.967, 7.144, 10.243]], "Pb": [[4.88, 6.71, 10.641], [3.487, 5.654, 2.17], [11.058, 9.439, 1.605], [6.691, 9.334, 2.511], [9.509, 2.393, 1.117], [8.943, 10.885, 5.222], [8.384, 4.116, 4.273], [3.917, 8.836, 7.77], [5.666, 0.293, 7.707], [3.641, 4.552, 7.107], [5.552, 3.047, 11.353], [11.37, 8.685, 7.347], [11.15, 5.704, 1.976], [10.252, 11.385, 10.016], [6.884, 7.453, 6.104]]}}, "structure_relaxed_by_dft": {"cubic_cell_side_angstrom": 11.829, "positions_angstrom": {"Ge": [[6.652, 0.721, 2.324], [2.009, 7.263, 5.36], [0.721, 3.145, 7.875], [10.669, 1.253, 4.114], [2.687, 11.519, 5.812], [3.404, 9.284, 3.592], [8.812, 2.94, 9.753], [7.558, 9.475, 8.66], [8.946, 7.764, 10.791], [3.789, 11.323, 1.368], [11.451, 0.556, 6.996], [1.369, 3.124, 2.97], [1.982, 3.294, 0.069], [2.494, 10.415, 10.498], [3.956, 1.629, 3.683], [9.39, 7.8, 4.345], [9.581, 5.629, 8.445], [6.674, 4.316, 8.183], [1.546, 7.811, 11.722], [1.584, 5.537, 9.907], [11.375, 5.094, 5.661], [2.723, 1.301, 9.292], [7.676, 5.119, 0.539]], "O": [[7.535, 2.783, 8.528], [9.944, 6.901, 9.583], [7.863, 5.659, 8.047], [3.056, 6.999, 0.308], [5.059, 9.154, 4.072], [8.576, 6.394, 5.018], [10.816, 10.937, 7.674], [8.353, 8.626, 7.337], [3.386, 6.313, 5.8], [10.488, 4.578, 4.276], [9.398, 1.528, 10.474], [10.533, 5.921, 7.01], [8.537, 6.619, 0.236], [3.129, 0.709, 2.432], [7.395, 1.7, 1.123], [3.626, 10.932, 7.151], [5.656, 1.833, 3.331], [1.292, 9.575, 11.49], [8.444, 4.459, 1.961], [3.255, 11.605, 11.577], [3.804, 0.995, 5.304], [8.118, 3.874, 11.137], [9.824, 9.076, 11.48], [3.336, 9.704, 1.861], [0.533, 3.737, 6.223], [5.529, 11.469, 1.402], [0.681, 4.7, 8.661], [0.421, 2.015, 3.893], [9.314, 2.11, 3.416], [1.07, 2.494, 1.331], [4.451, 1.26, 9.308], [5.935, 9.917, 8.153], [5.66, 4.564, 9.569], [7.913, 8.83, 4.303], [3.224, 5.556, 9.347], [7.443, 11.293, 3.215], [3.459, 9.153, 9.853], [1.309, 4.864, 2.763], [0.405, 7.557, 1.184], [1.111, 0.324, 6.129], [11.501, 1.797, 8.28], [2.43, 7.82, 3.699], [10.408, 8.878, 5.281], [8.279, 10.96, 9.169], [1.831, 11.586, 9.339], [7.441, 8.279, 10.018], [3.562, 3.79, 0.596], [2.46, 10.508, 4.414], [3.046, 3.126, 3.626], [5.946, 5.217, 0.501], [10.054, 7.605, 2.747], [0.47, 6.46, 5.09], [9.994, 4.038, 9.051], [10.527, 11.392, 3.758], [1.104, 4.758, 11.433], [1.709, 8.546, 6.517], [10.348, 1.352, 5.873], [2.28, 2.283, 7.867], [1.911, 2.307, 10.478], [5.868, 4.418, 6.665], [0.994, 7.172, 10.149]], "Pb": [[4.88, 6.668, 10.568], [3.475, 5.632, 2.187], [11.015, 9.426, 1.653], [6.662, 9.268, 2.486], [9.49, 2.392, 1.12], [8.856, 10.796, 5.27], [8.281, 4.049, 4.265], [3.893, 8.722, 7.704], [5.65, 0.282, 7.62], [3.63, 4.487, 7.016], [5.485, 2.947, 11.266], [11.278, 8.596, 7.329], [11.062, 5.679, 1.89], [10.258, 11.277, 10.019], [6.885, 7.38, 6.129]]}}, "run_times": ["melt and quench on the learned potential PET-MAD-S 1.6 (with VASP's single points, to correct its pressure), 6 runs (99 to 102 atoms): 8,213 to 15,341 s each on 4 vCPUs (AMD EPYC).", "r²SCAN+rVV10 relaxation in VASP, 6 runs (99 to 102 atoms): 1,054 to 6,602 s each on 16 vCPUs (AMD EPYC).", "r²SCAN response to a field in VASP, 3 runs (99 to 102 atoms): 3,054 to 3,288 s each on 16 vCPUs (AMD EPYC).", "r²SCAN+rVV10 force constants in VASP, 3 runs (99 to 102 atoms): 1,494 to 2,337 s each on 16 vCPUs (AMD EPYC).", "r²SCAN+rVV10 elastic constants in VASP, 6 runs (99 to 102 atoms): 2,008 to 4,043 s each on 16 vCPUs (AMD EPYC).", "HSE06 levels in VASP, 4 runs (99 to 102 atoms): 319 to 540 s each on 16 vCPUs (AMD EPYC, Intel Xeon).", "r²SCAN optical spectrum in VASP, 4 runs (99 to 102 atoms): 1,339 to 1,653 s each on 16 vCPUs (AMD EPYC).", "r²SCAN response to a field in VASP, with no result: 14,567 s on 16 vCPUs (AMD EPYC).", "r²SCAN response to a field in VASP (again, by damped steps, as the Born charges had missed their sum rule), 2 runs (99 to 102 atoms): 4,805 to 4,829 s each on 16 vCPUs (AMD EPYC)."]}